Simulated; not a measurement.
{"material": "RuAl(110) on TiN(001) (rock salt structure)", "family": "metal films on conducting carbides and nitrides", "design": {"metal": "RuAl(110)", "substrate": "TiN(001)"}, "interface": "RuAl(110) on TiN(001) (rock salt structure)", "metal_structure": "caesium chloride", "model": "A clean film on a clean face, at 0 K. It is strained to a common cell with at least six of its atoms to a layer, and never to a smaller one or a multiple of that, even where the two lattices match, so it usually meets the face at many different sites. The work of adhesion is the work to part them, or twice the metal's surface energy if that is less. The contact angle follows from it by the Young–Dupré equation.", "method": "r²SCAN+rVV10 with PAW at 450 eV, in the DFT code. The learned potential PET-MAD searched for the face's reconstruction and the film's placing, and DFT relaxed the lowest that it found, with the ceramic's lower half held and the film's outer layers rigid. There is no dipole correction. Each material's crystal and surface energy, and an insulator's band edges, were calculated once beforehand, and aren't among this design's timed runs.", "check_against_measurements": {"summary": "The work of adhesion was compared with published wetting, mostly read at second hand (Samsonov 1980, Xiao 1996, Nicholas 1998, Frage 2002, and others). Nearly all is of liquid drops, whose works were divided by 0.78, the median ratio of the liquids' measured tensions to the calculated surface energies. Only six pairs on these crystals were scored, too few for a verdict. Changes between Ag, Cu, Co and Ni on TiN were 0.89 J/m² off, against 1.68 for predicting none. The one change of substrate was 2.7 J/m² off, against a single doubtful angle for Co on ZrN, so the least change is supported only for a change of metal. On TiN and TiC, Ag, Cu, Co and Sn came out 0.5 to 1.2 J/m² too high. Pairs that reacted in the laboratory or were disputed were left out, though some are allowed here, such as Co on TiC. The angle was not scored, and the height is unchecked. Those six are all on the rock salt structure. Two that were found later, Cu on Mo₂C and Ag on Ti₂SnC, were missed by 0.1 and 0.2 J/m². The second was calculated to wet fully, so its value is just twice silver's surface energy. The other structures are unchecked, as are films of Sb, Bi and compounds.", "properties": {"work of adhesion": {"bar": "missed, with an error in a change of 1.30 J/m² where at most 0.45 was allowed, on 4 independent changes where 8 were needed", "least_change_taken_as_resolved": "1.5 J/m²"}}}, "warnings": ["The film is perfectly ordered, and none of its elements is let gather at a face. Its contact angle is only formal."], "work_of_adhesion_J_per_m2": 2.92, "work_to_part_J_per_m2": 2.92, "work_to_part_before_sides_relax_J_per_m2": 4.14, "work_to_part_by_PET_MAD_J_per_m2": 2.02, "given_back_as_sides_relax_J_per_m2": {"film": 0.45, "ceramic": 0.77}, "contact_angle_degrees": 85, "metal_surface_energy_J_per_m2": 2.7, "ceramic_surface_energy_mean_of_both_faces_J_per_m2": 1.86, "first_layer_above_highest_ceramic_atom_angstrom": 2.02, "first_layer_to_nearest_ceramic_atom": {"Al–Ti": {"least_angstrom": 2.72, "mean_angstrom": 2.84, "film_atoms": 7, "film_atoms_near_the_least": 6, "near_means_within_angstrom": 0.35}, "Al–N": {"least_angstrom": 2.4, "mean_angstrom": 2.81, "film_atoms": 7, "film_atoms_near_the_least": 3, "near_means_within_angstrom": 0.35}, "Ru–Ti": {"least_angstrom": 2.28, "mean_angstrom": 2.5, "film_atoms": 7, "film_atoms_near_the_least": 6, "near_means_within_angstrom": 0.35}, "Ru–N": {"least_angstrom": 2.09, "mean_angstrom": 2.47, "film_atoms": 7, "film_atoms_near_the_least": 5, "near_means_within_angstrom": 0.35}}, "in_the_top_angstrom_of_a_cell_of_the_bare_face": "1 N and 1 Ti", "area_angstrom2": 89.3, "film_principal_strains": [0.0137, 0.0035], "angle_as_laid_between_film_shortest_in_plane_bond_and_face_shortest_repeat_degrees": 9.5, "k_mesh": [6, 1, 1], "crystals": ["RuAl is indexed in Pm-3m, with a = 2.977 Å, as DFT relaxed it. It started from the Crystallography Open Database's entry 1527371, which PET-MAD relaxed first."], "structure_relaxed_by_PET_MAD": {"cell_angstrom": [[2.988, 2.988, 0.0], [-14.938, 14.938, 0.0], [0.0, 0.0, 26.122]], "elements": ["Ti", "Ti", "Ti", "Ti", "Ti", "Ti", "Ti", "Ti", "Ti", "Ti", "N", "N", "N", "N", "N", "N", "N", "N", "N", "N", "Ti", "Ti", "Ti", "Ti", "Ti", "Ti", "Ti", "Ti", "Ti", "Ti", "N", "N", "N", "N", "N", "N", "N", "N", "N", "N", "Ti", "Ti", "Ti", "Ti", "Ti", "Ti", "Ti", "Ti", "Ti", "Ti", "N", "N", "N", "N", "N", "N", "N", "N", "N", "N", "Ti", "Ti", "Ti", "Ti", "Ti", "Ti", "Ti", "Ti", "Ti", "Ti", "N", "N", "N", "N", "N", "N", "N", "N", "N", "N", "Al", "Al", "Al", "Al", "Al", "Al", "Al", "Ru", "Ru", "Ru", "Ru", "Ru", "Ru", "Ru", "Al", "Al", "Al", "Al", "Al", "Al", "Al", "Ru", "Ru", "Ru", "Ru", "Ru", "Ru", "Ru", "Al", "Al", "Al", "Al", "Al", "Al", "Al", "Ru", "Ru", "Ru", "Ru", "Ru", "Ru", "Ru", "Al", "Al", "Al", "Al", "Al", "Al", "Al", "Ru", "Ru", "Ru", "Ru", "Ru", "Ru", "Ru"], "positions_angstrom": [[-10.457, 13.444, 5.66], [-10.457, 16.432, 5.66], [-7.469, 10.456, 5.66], [-7.469, 13.444, 5.66], [-4.482, 7.469, 5.66], [-4.482, 10.456, 5.66], [-1.494, 4.481, 5.66], [-1.494, 7.469, 5.66], [1.494, 1.493, 5.66], [1.494, 4.481, 5.66], [-11.951, 14.938, 5.5], [2.987, 2.987, 5.5], [-8.963, 11.95, 5.5], [-8.963, 14.938, 5.5], [-5.976, 8.963, 5.5], [-5.976, 11.95, 5.5], [-2.988, 5.975, 5.5], [-2.988, 8.963, 5.5], [-0.0, 2.987, 5.5], [-0.0, 5.975, 5.5], [-11.95, 11.95, 7.657], [-11.95, 14.938, 7.657], [-8.963, 8.963, 7.657], [-8.963, 11.95, 7.657], [-5.975, 5.975, 7.657], [-5.975, 8.963, 7.657], [-2.988, 2.988, 7.657], [-2.988, 5.975, 7.657], [0.0, 0.0, 7.657], [-0.0, 2.988, 7.657], [-10.457, 13.444, 7.657], [-13.444, 13.444, 7.657], [-7.469, 10.457, 7.657], [-10.457, 10.457, 7.657], [-4.482, 7.469, 7.657], [-7.469, 7.469, 7.657], [-1.494, 4.481, 7.657], [-4.482, 4.481, 7.657], [1.494, 1.494, 7.657], [-1.494, 1.494, 7.657], [-10.457, 13.446, 9.72], [-13.448, 13.449, 9.737], [-7.459, 10.449, 9.775], [-10.454, 10.456, 9.736], [-4.503, 7.493, 9.76], [-7.477, 7.479, 9.813], [-1.471, 4.461, 9.759], [-4.482, 4.483, 9.74], [1.486, 1.505, 9.775], [-1.485, 1.487, 9.81], [-11.95, 14.941, 9.8], [0.005, -0.002, 9.826], [-8.958, 11.95, 9.8], [-11.948, 11.951, 9.772], [-5.981, 8.972, 9.817], [-8.963, 8.966, 9.825], [-2.985, 5.976, 9.806], [-5.977, 5.98, 9.802], [0.012, 2.98, 9.814], [-2.981, 2.984, 9.8], [-8.96, 14.94, 11.857], [-11.899, 14.893, 11.944], [-6.023, 12.002, 11.914], [-9.009, 12.002, 11.939], [-2.969, 8.948, 11.882], [-5.964, 8.956, 12.269], [-0.014, 5.993, 11.88], [-2.985, 5.978, 11.947], [3.037, 2.944, 11.918], [-0.006, 3.0, 12.27], [-10.452, 13.446, 11.846], [-10.419, 16.4, 11.811], [-7.511, 10.506, 11.989], [-7.5, 13.48, 11.811], [-4.472, 7.465, 11.919], [-4.472, 10.451, 11.856], [-1.495, 4.49, 11.918], [-1.49, 7.471, 11.817], [1.545, 1.451, 11.995], [1.488, 4.491, 11.854], [-12.203, 18.19, 14.607], [-14.262, 20.248, 14.483], [-16.428, 22.408, 14.175], [-18.588, 24.574, 14.481], [-20.646, 26.633, 14.604], [-22.745, 28.727, 14.232], [-25.048, 31.029, 14.233], [-12.776, 15.771, 14.104], [-14.716, 17.72, 14.523], [-16.777, 19.769, 14.01], [-19.067, 22.06, 14.012], [-21.114, 24.118, 14.525], [-23.066, 26.06, 14.102], [-25.392, 28.384, 13.95], [-13.608, 16.604, 16.524], [-15.856, 18.852, 16.469], [-17.92, 20.916, 16.314], [-19.985, 22.982, 16.47], [-22.233, 25.229, 16.523], [-24.339, 27.336, 16.317], [-26.438, 29.434, 16.319], [-11.056, 17.041, 16.411], [-13.251, 19.235, 16.517], [-15.391, 21.377, 16.371], [-17.459, 23.445, 16.371], [-19.6, 25.586, 16.516], [-21.794, 27.779, 16.41], [-23.894, 29.879, 16.298], [-12.157, 18.142, 18.516], [-14.291, 20.276, 18.516], [-16.425, 22.41, 18.516], [-18.559, 24.544, 18.516], [-20.693, 26.678, 18.516], [-22.827, 28.812, 18.516], [-24.961, 30.946, 18.516], [-12.584, 15.581, 18.516], [-14.718, 17.715, 18.516], [-16.852, 19.849, 18.516], [-18.986, 21.983, 18.516], [-21.12, 24.117, 18.516], [-23.254, 26.251, 18.516], [-25.388, 28.385, 18.516], [-13.651, 16.648, 20.621], [-15.785, 18.782, 20.621], [-17.919, 20.916, 20.621], [-20.053, 23.05, 20.621], [-22.187, 25.184, 20.621], [-24.321, 27.318, 20.621], [-26.455, 29.452, 20.621], [-11.09, 17.075, 20.622], [-13.224, 19.209, 20.622], [-15.358, 21.343, 20.622], [-17.492, 23.477, 20.622], [-19.626, 25.611, 20.622], [-21.76, 27.745, 20.622], [-23.894, 29.879, 20.622]]}, "structure_relaxed_by_DFT": {"cell_angstrom": [[2.988, 2.988, 0.0], [-14.938, 14.938, 0.0], [0.0, 0.0, 26.122]], "elements": ["Ti", "Ti", "Ti", "Ti", "Ti", "Ti", "Ti", "Ti", "Ti", "Ti", "N", "N", "N", "N", "N", "N", "N", "N", "N", "N", "Ti", "Ti", "Ti", "Ti", "Ti", "Ti", "Ti", "Ti", "Ti", "Ti", "N", "N", "N", "N", "N", "N", "N", "N", "N", "N", "Ti", "Ti", "Ti", "Ti", "Ti", "Ti", "Ti", "Ti", "Ti", "Ti", "N", "N", "N", "N", "N", "N", "N", "N", "N", "N", "Ti", "Ti", "Ti", "Ti", "Ti", "Ti", "Ti", "Ti", "Ti", "Ti", "N", "N", "N", "N", "N", "N", "N", "N", "N", "N", "Al", "Al", "Al", "Al", "Al", "Al", "Al", "Ru", "Ru", "Ru", "Ru", "Ru", "Ru", "Ru", "Al", "Al", "Al", "Al", "Al", "Al", "Al", "Ru", "Ru", "Ru", "Ru", "Ru", "Ru", "Ru", "Al", "Al", "Al", "Al", "Al", "Al", "Al", "Ru", "Ru", "Ru", "Ru", "Ru", "Ru", "Ru", "Al", "Al", "Al", "Al", "Al", "Al", "Al", "Ru", "Ru", "Ru", "Ru", "Ru", "Ru", "Ru"], "positions_angstrom": [[-10.457, 13.444, 5.66], [-10.457, 16.432, 5.66], [-7.469, 10.456, 5.66], [-7.469, 13.444, 5.66], [-4.482, 7.469, 5.66], [-4.482, 10.456, 5.66], [-1.494, 4.481, 5.66], [-1.494, 7.469, 5.66], [1.494, 1.493, 5.66], [1.494, 4.481, 5.66], [-11.951, 14.938, 5.5], [2.987, 2.987, 5.5], [-8.963, 11.95, 5.5], [-8.963, 14.938, 5.5], [-5.976, 8.963, 5.5], [-5.976, 11.95, 5.5], [-2.988, 5.975, 5.5], [-2.988, 8.963, 5.5], [-0.0, 2.987, 5.5], [-0.0, 5.975, 5.5], [-11.95, 11.95, 7.657], [-11.95, 14.938, 7.657], [-8.963, 8.963, 7.657], [-8.963, 11.95, 7.657], [-5.975, 5.975, 7.657], [-5.975, 8.963, 7.657], [-2.988, 2.988, 7.657], [-2.988, 5.975, 7.657], [0.0, 0.0, 7.657], [0.0, 2.988, 7.657], [-10.457, 13.444, 7.657], [-13.444, 13.444, 7.657], [-7.469, 10.457, 7.657], [-10.457, 10.457, 7.657], [-4.482, 7.469, 7.657], [-7.469, 7.469, 7.657], [-1.494, 4.481, 7.657], [-4.482, 4.481, 7.657], [1.494, 1.494, 7.657], [-1.494, 1.494, 7.657], [-10.457, 13.444, 9.718], [-13.442, 13.442, 9.739], [-7.456, 10.444, 9.772], [-10.458, 10.458, 9.738], [-4.505, 7.493, 9.764], [-7.473, 7.473, 9.806], [-1.47, 4.458, 9.764], [-4.481, 4.481, 9.736], [1.481, 1.506, 9.773], [-1.49, 1.49, 9.806], [-11.952, 14.941, 9.798], [0.002, -0.002, 9.824], [-8.96, 11.948, 9.798], [-11.95, 11.95, 9.772], [-5.983, 8.971, 9.818], [-8.964, 8.964, 9.824], [-2.987, 5.975, 9.797], [-5.979, 5.979, 9.797], [0.009, 2.979, 9.819], [-2.983, 2.983, 9.796], [-8.962, 14.938, 11.854], [-11.898, 14.886, 11.94], [-6.02, 11.996, 11.897], [-9.014, 12.002, 11.94], [-2.962, 8.937, 11.862], [-5.963, 8.95, 12.252], [-0.026, 6.001, 11.862], [-2.988, 5.975, 11.94], [3.034, 2.942, 11.898], [-0.012, 3.0, 12.25], [-10.456, 13.444, 11.823], [-10.42, 16.396, 11.786], [-7.518, 10.507, 11.947], [-7.504, 13.48, 11.786], [-4.473, 7.461, 11.888], [-4.47, 10.446, 11.833], [-1.501, 4.489, 11.888], [-1.494, 7.469, 11.785], [1.545, 1.444, 11.948], [1.483, 4.493, 11.833], [-12.208, 18.186, 14.586], [-14.268, 20.246, 14.458], [-16.43, 22.407, 14.181], [-18.59, 24.568, 14.46], [-20.65, 26.629, 14.585], [-22.743, 28.721, 14.241], [-25.054, 31.032, 14.242], [-12.78, 15.77, 14.063], [-14.721, 17.712, 14.508], [-16.784, 19.773, 13.975], [-19.064, 22.053, 13.974], [-21.124, 24.115, 14.51], [-23.067, 26.057, 14.062], [-25.393, 28.383, 13.915], [-13.605, 16.596, 16.489], [-15.866, 18.856, 16.431], [-17.923, 20.914, 16.311], [-19.98, 22.97, 16.432], [-22.241, 25.232, 16.489], [-24.342, 27.333, 16.311], [-26.442, 29.433, 16.311], [-11.066, 17.045, 16.383], [-13.259, 19.238, 16.486], [-15.394, 21.372, 16.336], [-17.464, 23.443, 16.336], [-19.599, 25.578, 16.487], [-21.791, 27.77, 16.383], [-23.898, 29.877, 16.256], [-12.16, 18.14, 18.476], [-14.294, 20.274, 18.476], [-16.428, 22.408, 18.476], [-18.562, 24.542, 18.476], [-20.696, 26.676, 18.476], [-22.83, 28.81, 18.476], [-24.964, 30.944, 18.476], [-12.587, 15.579, 18.477], [-14.721, 17.713, 18.477], [-16.855, 19.847, 18.477], [-18.989, 21.981, 18.477], [-21.123, 24.115, 18.477], [-23.257, 26.249, 18.477], [-25.391, 28.383, 18.477], [-13.654, 16.646, 20.582], [-15.788, 18.78, 20.582], [-17.922, 20.914, 20.582], [-20.056, 23.048, 20.582], [-22.19, 25.182, 20.582], [-24.324, 27.316, 20.582], [-26.458, 29.45, 20.582], [-11.093, 17.073, 20.582], [-13.227, 19.207, 20.582], [-15.361, 21.341, 20.582], [-17.495, 23.475, 20.582], [-19.629, 25.609, 20.582], [-21.763, 27.743, 20.582], [-23.897, 29.877, 20.582]]}, "notes_on_the_results": {"warnings": ["The ceramic's top, from which the height is taken, is at its highest Ti, and 0.31 Å above the bare face's. Of the atoms in its outer 1 Å, 7 of 10 Ti have risen by 0.11 to 0.47 Å and 6 of 10 N have sunk by 0.11 to 0.16 Å. The rest have kept their heights within 0.1 Å."]}, "run_times": ["search of a film's placings with PET-MAD (136 atoms): 65 s on 16 vCPUs (AMD EPYC).", "r²SCAN+rVV10 relaxation of a slab, 5 runs (56 to 136 atoms): 56 to 258 s each on 16 vCPUs (AMD EPYC)."]}